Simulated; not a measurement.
{"material": "amorphous Ge₃₄Sb₃₄Se₃₂", "nominal_atomic_percent": {"Ge": 34.0, "Sb": 34.0, "Se": 32.0}, "how_its_cells_were_made": "A learned potential (a NEP) cooled 6 melts of about 100 atoms (starting temperature 1200 K) at 0.7 K/ps, under 0.3 GPa, and another, PET-MAD, annealed them. VASP, in r²SCAN+rVV10 without spin, then relaxed each glass's atoms and volume at 0 K. The melts were cooled under a load, which was chosen to bring six trial glasses near their measured densities. So fast a quench leaves more disorder than a real glass has, and the composition may really crystallise or unmix.", "cell": "Number 3 of 6. One cell's values scatter about the glass's.", "atoms_in_the_cell": {"Ge": 34, "Sb": 34, "Se": 32}, "structure": {"method": "A learned potential's quench, last relaxed in r²SCAN+rVV10 by our DFT code.", "cubic_cell_side_angstrom": 14.164, "positions_angstrom": {"Ge": [[9.89, 0.99, 8.99], [7.75, 3.31, 10.78], [7.88, 12.34, 7.66], [1.99, 1.27, 0.88], [12.46, 11.76, 9.89], [10.52, 1.09, 13.61], [2.73, 3.11, 10.23], [5.29, 12.68, 13.07], [1.48, 4.35, 8.38], [10.24, 3.56, 5.98], [4.64, 2.6, 11.89], [13.15, 8.21, 8.96], [3.09, 6.58, 5.88], [0.71, 7.99, 3.32], [11.91, 13.68, 8.37], [8.1, 14.13, 1.99], [9.56, 7.31, 6.81], [1.57, 0.99, 9.58], [6.2, 2.89, 4.08], [2.77, 0.4, 7.5], [7.96, 0.05, 6.02], [1.44, 3.75, 12.26], [4.39, 11.99, 5.83], [6.41, 7.19, 9.01], [10.17, 13.91, 4.93], [8.67, 2.11, 7.17], [13.07, 2.81, 0.92], [4.57, 5.54, 9.84], [6.74, 4.91, 5.46], [5.64, 9.47, 0.64], [1.68, 10.48, 0.46], [12.61, 8.71, 13.01], [5.92, 10.83, 7.39], [13.5, 1.36, 8.65]], "Sb": [[6.9, 3.91, 7.98], [0.5, 0.28, 4.0], [9.93, 3.63, 12.91], [13.77, 12.28, 12.19], [11.69, 1.97, 4.46], [9.36, 9.32, 1.38], [12.42, 7.13, 6.65], [8.62, 2.48, 2.8], [8.77, 5.88, 9.03], [6.85, 8.44, 6.66], [10.14, 10.49, 10.2], [11.78, 4.65, 7.88], [12.1, 9.89, 3.81], [9.18, 5.6, 4.65], [1.42, 6.92, 9.38], [11.7, 2.53, 10.3], [4.71, 10.18, 9.72], [6.03, 10.71, 3.02], [11.05, 5.26, 0.86], [13.54, 6.43, 14.13], [7.49, 3.51, 0.38], [11.31, 7.86, 10.81], [9.25, 7.12, 13.79], [5.37, 7.1, 4.59], [5.55, 13.4, 2.09], [5.43, 0.28, 4.97], [8.26, 13.22, 10.17], [7.31, 6.16, 1.51], [2.09, 12.82, 10.77], [13.82, 3.03, 6.6], [9.82, 10.49, 7.3], [11.35, 10.86, 14.11], [4.29, 2.72, 0.58], [11.84, 12.22, 6.17]], "Se": [[2.64, 4.67, 14.12], [0.58, 9.68, 12.31], [13.93, 10.42, 8.53], [3.26, 7.21, 11.17], [4.5, 4.07, 2.89], [13.07, 11.25, 1.85], [8.62, 13.88, 13.81], [11.92, 0.67, 1.28], [3.42, 4.51, 6.94], [0.31, 9.8, 4.83], [6.01, 4.78, 11.83], [3.21, 14.09, 12.77], [2.48, 8.29, 7.39], [5.03, 0.94, 7.74], [1.84, 13.35, 2.01], [2.2, 8.27, 1.53], [13.8, 5.23, 11.71], [3.64, 10.58, 4.02], [11.61, 0.18, 11.69], [2.33, 12.26, 7.03], [7.65, 10.41, 13.87], [5.3, 7.18, 0.16], [2.37, 1.49, 5.36], [1.35, 5.96, 4.36], [4.03, 10.42, 13.29], [5.42, 12.55, 10.47], [0.69, 2.58, 2.7], [12.6, 7.46, 2.72], [0.33, 1.75, 13.22], [6.55, 1.22, 11.41], [9.64, 12.58, 3.0], [6.81, 8.96, 10.6]]}}, "density": {"method": "The volume that VASP's r²SCAN+rVV10 gave after the learned potential's quench.", "known_error": "It was about 4% under the measured density in 32 chalcogenide glasses and films.", "g_per_cm3": 5.34}, "thermal_conductivity": {"method": "Calculated by the harmonic theory of Allen and Feldman, in r²SCAN+rVV10 without spin, by our plane-wave PAW DFT code. That relaxed the cell's atoms again at its volume, to 0.003 eV/Å, and found its force constants by perturbation theory, at 300 eV and Γ. They were interpolated to 4×4×4 wavevectors. The long-ranged forces of the Born charges are left out in this cell, where the filled and empty levels at that k-point, which may be a defect's, lie within 0.5 eV, and the levels there are smeared by 0.05 eV. A mode's diffusivity sums its couplings to the others by the heat flux, and we gave that sum's delta function a Gaussian's standard deviation of 0.38 meV, which is four spacings of the lower half of the modes. The modes have Bose–Einstein statistics, and the structure is frozen at every temperature. Anharmonicity, the long free paths of sound waves, any electrons' heat and a film's interfaces are left out.", "known_error": "It usually reads low, and it failed its check on changes. For about 35 chalcogenide glasses and films at room temperature, it gave a median of about 0.75 of the measured value, and 0.6 to 1.15 for eight in ten. Most bulk selenides read about 0.7, as did Ge₂Sb₂Te₅, the best-measured film, while one laboratory's films and two Te-rich glasses mostly read high. It followed the changes among bulk Ge–Ga–Se glasses, but among like tellurides it did worse than assuming none. Other temperatures are unchecked, and many such glasses soften or crystallise below 600 K.", "at_300_k_w_per_m_k": 0.171, "along_x_y_and_z_at_300_k_w_per_m_k": [0.173, 0.168, 0.172], "by_temperature_w_per_m_k": {"100 K": 0.157, "150 K": 0.165, "200 K": 0.168, "250 K": 0.17, "300 K": 0.171, "400 K": 0.172, "500 K": 0.172, "600 K": 0.172}}, "run_times": ["r²SCAN+rVV10 relaxation, perturbation theory and Allen–Feldman sums in our DFT code (100 atoms): 967 s on 16 vCPUs (AMD EPYC)."]}